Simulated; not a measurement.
{"formula": "Al2O3", "space_group": "Cmcm", "property": "refractive index and optical absorption", "method": {"name": "r²SCAN by independent particles, moved to HSE06's gap, without excitons, local fields, phonons or spin–orbit coupling", "program": "dft", "known_error": "In our tests on 54 crystals with direct gaps over 1.2 eV, it missed the refractive index measured below the gap by 3% on average, while Abbe numbers were about a quarter too high, and absorption near the edge was often only half the measured."}, "notes": ["The onsets share the error of HSE06's gap. In our tests on 19 crystals other than halides to which it gave over 6 eV, HSE06 missed the measured gap, mostly an edge of absorption, by 0.65 eV on average, and was usually too narrow.", "The remaining notes are on the crystal's structure and ground state.", "The gap in r²SCAN is typically 20 to 30% too narrow, by our tests."], "structure": {"cell": {"a": 2.648, "b": 8.848, "c": 6.977}, "sites": [["Al", "4a", 0, 0, 0], ["Al", "4c", 0, 0.2456, 0.25], ["O", "4c", 0, 0.893, 0.25], ["O", "8f", 0, 0.3656, 0.5782]], "relaxed_in": "r²SCAN", "starting_structure": "a calculated one from the Open Quantum Materials Database"}, "values": {"refractive_index_at_long_wavelengths": 1.77, "electronic_permittivity": 3.13, "refractive_index_at_589_nm": 1.78, "refractive_index_at_589_nm_by_polarisation": {"along a": 1.8, "along b": 1.77, "along c": 1.78}, "birefringence_at_long_wavelengths": 0.025, "birefringence_at_589_nm": 0.026, "abbe_number": 83, "onset_of_direct_absorption_at_1_per_μm_eV": 6.56, "onset_above_band_gap_eV": 0.06, "onset_of_direct_absorption_at_10_per_μm_eV": 8.05, "direct_absorption_at_589_nm_per_μm": 0, "efficiency_of_an_ideal_solar_cell_0.5_μm_thick_by_direct_absorption_percent": 0.0}, "measured": ["Measured on Al2O3 (amorphous): electronic permittivity 3.2.", "Measured on Al2O3 (phase not stated): electronic permittivity 3.1.", "Measured on Al2O3 (phase not stated): electronic permittivity 3.05.", "Measured on Al2O3 (phase not stated): refractive index 1.76 (at 760 nm).", "Measured on Al2O3 (sapphire, R-3c): refractive index 1.755 (at 1000 nm, in the basal plane).", "Measured on Al2O3 (phase not stated): refractive index 1.76 (at 630 nm, along c).", "Measured on Al2O3 (sapphire, R-3c): refractive index 1.77 (visible).", "Measured on Al2O3 (corundum, R-3c): refractive index 1.77 (at 589 nm, in the basal plane).", "Measured on Al2O3 (R-3c): refractive index 1.76 (at 590 nm, along c).", "Measured on Al2O3 (corundum, R-3c): refractive index 1.77 (298 K).", "Measured on Al2O3 (sapphire, R-3c): refractive index 1.76 (single crystal, at 1000 nm, in the basal plane).", "Measured on Al2O3 (R-3c): refractive index 1.755 (single crystal, at 694 nm, along c, 300 K).", "Measured on Al2O3 (sapphire, R-3c): size of the birefringence 0.0081 (single crystal, at 600 nm).", "Measured on Al2O3 (phase not stated): size of the birefringence 0.008.", "Measured on Al2O3 (sapphire, R-3c): size of the birefringence 0.008 (single crystal, at 1053 nm)."], "ground_state": {"method": "r²SCAN", "program": "dft", "energy_above_hull_meV_per_atom": 294, "magnetic_order": "none"}, "notes_on_the_results": {"notes": ["Every transition is moved up by 0.91 eV, which makes the least direct gap 6.49 eV, as in HSE06. That is also its band gap.", "The transition across r²SCAN's least direct gap, at Γ, is allowed: its Kane energy 2|p|²/m is 3.32 eV, as a mean over polarisations (0.00 along a, 0.00 along b and 10 along c).", "Some polarisation reaches 1 per μm at 6.50 eV, and at 7.83 eV all of them do, a spread of 1.33 eV. By axis, it is first reached at 7.83 eV along a, 7.30 eV along b and 6.50 eV along c.", "The remaining notes are on the crystal's structure and ground state.", "The crystal lies 294 meV per atom above another structure of this formula, a measured one (COD 2300448) in space group R-3c."]}, "run_times": {"this_property": ["HSE06 single point (10 atoms, 96 k-points): 5 s on 16 vCPUs (AMD EPYC).", "r²SCAN single point with independent-particle optics, 2 runs (10 atoms, 192 k-points): 7 s (1 k-point for the optics, 17 empty bands) and 57 s (24 empty bands) on 4 vCPUs (AMD EPYC).", "Together these used 5.6 vCPU-minutes."]}}